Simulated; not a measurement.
{"formula": "La2RhPdP2O2", "space_group": "P-4m2", "property": "optical response and colour of a metal", "method": {"name": "r²SCAN", "program": "dft", "known_error": "In our tests on 21 metals, its reflectance near 633 nm missed the measured one by 4 percentage points in the median, but by 19 to 28 in copper, TiN and AuAl₂, and in an earlier test by 38 in VN."}, "notes": ["The spectrum is that of independent particles, without local fields or spin–orbit coupling. The free electrons' damping isn't calculated, but taken as 0.1 eV. The transitions between bands are smeared by 0.1 eV, and their lifetimes, which would smooth peaks and dips, are left out.", "A reflectance is a flat surface's at normal incidence, and the colour is that of its mirror reflection in daylight. They and ε are means over polarisations. The film is free-standing and has that mean ε, and the sunlight is AM1.5G. The sphere is far smaller than the wavelength, and a value for a range is a mean over photon energy. The dip is the lowest clear local minimum from 390 to 750 nm, and its place is only rough.", "r²SCAN misplaces the f levels of La, so the transitions from or to them are unreliable.", "The lowest plasmon is taken as the first energy at which ε₁ rises through zero with an ε₂ under 2, or under 5 if that zero is sharp. The strongest peak of energy loss can lie far higher."], "structure": {"cell": {"a": 4.12, "c": 8.381}, "sites": [["La", "2g", 0, 0.5, 0.357], ["Rh", "1a", 0, 0, 0], ["Pd", "1b", 0.5, 0.5, 0], ["P", "2g", 0, 0.5, 0.8597], ["O", "1c", 0.5, 0.5, 0.5], ["O", "1d", 0, 0, 0.5]], "relaxed_in": "r²SCAN", "starting_structure": "a calculated one from the Open Quantum Materials Database"}, "values": {"unscreened_plasma_energy_of_free_electrons_eV": 3.88, "least_unscreened_plasma_energy_over_polarisations_eV": 0.34, "polarisation_of_plasmon_and_onset": "across c", "lowest_plasmon_eV": 1.62, "interband_onset_eV": null, "width_of_clear_window_above_plasmon_eV": 0.02, "reflectance_percent": {"450 nm": 28, "550 nm": 34, "633 nm": 27, "650 nm": 26}, "permittivity_at_633_nm": {"ε1": 8.3, "ε2": 4.1}, "dip_in_reflectance": {"wavelength_nm": 740, "reflectance_percent": 15}, "interband_ε2": {"0.5 eV": 12, "0.75 eV": 9.3, "1 eV": 4.3, "1.25 eV": 1.9, "1.5 eV": 1.0, "2 eV": 4.5, "3 eV": 7.7, "5 eV": 5.0}, "colour_CIELAB": {"L*": 63, "a*": -5, "b*": 4, "C*": 6}, "sunlight_absorbed_by_an_opaque_piece_percent": 58, "daylight_through_a_10_nm_film_percent": 48, "width_of_hyperbolic_range_eV": 1.25, "absorption_of_a_small_sphere_in_water_um2_per_um3": {"400 to 700 nm": 14, "700 to 1350 nm": 14}, "mean_interband_ε2_from_800_to_2500_nm": 5.2}, "ground_state": {"method": "r²SCAN", "program": "dft", "energy_above_hull_meV_per_atom": 25, "magnetic_order": "none"}, "notes_on_the_results": {"notes": ["The free electrons' plasma energy is 3.88 eV (4.7 across c and 0.3 along c). The plasmon is given for light polarised across c, where the crystal conducts best. With the transitions between bands, the lowest plasmon lies at 1.62 eV, where that polarisation's ε₁ rises through zero and ε₂, with the free electrons' part, is 1.5. By axis, the lowest plasmons are: 1.62 eV across c and 6.65 eV along c.", "Up to 8 eV, the mean ε₂ of the transitions between bands has local peaks of 7.7 at 2.3 eV, 6.6 at 6.2 eV and 6.2 at 7.3 eV. For light polarised across c, the ε₂ of the transitions between bands is already over 1 at 0.3 eV, the lowest energy that is looked at, so no onset is given. It stays under 1 from the plasmon up to 1.64 eV, which is a clear window of 0.02 eV, less than the transitions are smeared by.", "At 633 nm, by axis, ε is 5.2 + 4.6i across c and 14 + 3.0i along c. Depending on the polarisation, it reflects 23% across c and 35% along c, a contrast of 11 points by the unrounded values.", "Between 0.5 and 5 eV, a small sphere of it in water absorbs with its most prominent peak at 1.49 eV, where its cross-section for each volume is 53 μm² per μm³ and ε is −3.2 + 2.0i for the polarisation that absorbs most. The sphere's plasmon needs ε₁ near −3.5 and a small ε₂.", "From 0.3 eV, the lowest energy that is looked at, to 1.55 eV the crystal is hyperbolic: ε₁ is negative for one polarisation and positive for another, and in both larger in size than ε₂. The loss matters least at 1.12 eV, where ε is −14 + 5.1i across c and 8.9 + 0.67i along c. Its upper end is set by the negative ε₁, and just beyond it ε is −1.6 + 1.6i across c."]}, "run_times": {"this_property": ["r²SCAN single point with independent-particle optics (8 atoms, 432 k-points, 119 bands, k·p interpolation between the k-points): 79 s on 4 vCPUs (AMD EPYC)."]}}